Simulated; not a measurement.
{"formula": "YGaSnBr6", "space_group": "P4_2nm", "property": "orbital make-up of the electronic states", "method": {"name": "r²SCAN+rVV10, with Löwdin's projections of the states", "program": "our DFT code", "known_error": "In our tests on 61 crystals, our DFT code and VASP agreed within 0.05 eV on a centre and 1 point on a share nine times in ten, but another choice of orbitals often changes a share by 10 to 60% of itself, and typically moves a centre by 0.1 eV, or by 0.3 for an early metal's d and 0.7 for a metal's p."}, "notes": ["Our DFT code projects the states on free atoms' orbitals, made orthogonal by Löwdin's method, and our own script averages over energy, so counts and shares are approximate.", "A shell's centre is the mean energy of the middle 80% of its filled states, over all its element's atoms, and its marks are the means around their 10% and 90% points. Its count includes its share of the bonds, so a formally empty shell has one too.", "Energies are from the valence-band top, and states are counted down to −17 eV. A shell may have gaps between its marks, so its centre is a mean and needn't be a level. Weight in a distant band can pull a mark far out, and the centre too.", "The shares of the highest filled and the lowest empty state are means over any states that are degenerate with them. Those within 0.3 eV can differ, since a flatter band nearby can outweigh that state.", "The rest of the states lies in shells that aren't named, such as most elements' outer s, or in no orbital, as between the atoms. Most metals' empty p shells aren't projected on, so their neighbours' counts and shares take in part of that weight.", "The d shell of Y is wide enough to take in part of the neighbours' states, so its weight in the filled states can be too high.", "These states are calculated without spin–orbit coupling, which would split Br 4p and Sn 5p.", "The remaining notes are on the crystal's structure and ground state.", "The gap of a halide in r²SCAN+rVV10 is typically 25 to 35% too narrow, by our tests."], "values": {"filled_shells": {"Y 4d": {"electrons_per_atom": 1.7, "centre_eV": null, "lower_mark_eV": null, "upper_mark_eV": -1.6}, "Ga 4s": {"electrons_per_atom": 1.9, "centre_eV": -3.17, "lower_mark_eV": -5.3, "upper_mark_eV": -0.4}, "Ga 4p": {"electrons_per_atom": 0.9, "centre_eV": null, "lower_mark_eV": null, "upper_mark_eV": -2.3}, "Sn 5s": {"electrons_per_atom": 1.9, "centre_eV": -5.46, "lower_mark_eV": -7.6, "upper_mark_eV": -0.9}, "Sn 5p": {"electrons_per_atom": 1.4, "centre_eV": null, "lower_mark_eV": null, "upper_mark_eV": -2.7}, "Br 4p": {"electrons_per_atom": 5.4, "centre_eV": -2.74, "lower_mark_eV": -4.2, "upper_mark_eV": -1.5}}, "shares_within_0.3_eV_of_the_valence_band_top_percent": {"Br 4p": 54, "Ga 4s": 29, "Sn 5s": 11, "Y 4d": 3, "Sn 5p": 1, "the rest": 2}, "shares_within_0.3_eV_of_the_conduction_band_bottom_percent": {"Y 4d": 39, "Sn 5p": 38, "Ga 4p": 7, "Br 4p": 6, "the rest": 9}, "shares_of_the_highest_filled_state_percent": {"Br 4p": 57, "Ga 4s": 27, "Sn 5s": 13, "Sn 5p": 1, "the rest": 1}, "shares_of_the_lowest_empty_state_percent": {"Y 4d": 39, "Sn 5p": 38, "Ga 4p": 8, "Br 4p": 5, "the rest": 10}}, "structure": {"cell": {"a": 6.945, "c": 12.977}, "sites": [["Y", "2a", 0, 0, 0], ["Ga", "2a", 0, 0, 0.3324], ["Sn", "2a", 0, 0, 0.6661], ["Br", "4c", 0.1904, 0.1904, 0.8383], ["Br", "4c", 0.1973, 0.1973, 0.1563], ["Br", "4c", 0.2171, 0.2171, 0.5024]], "relaxed_in": "r²SCAN+rVV10", "starting_structure": "a calculated one from the Alexandria database"}, "ground_state": {"method": "r²SCAN+rVV10", "program": "our DFT code", "energy_above_hull_meV_per_atom": 78, "magnetic_order": "none"}, "notes_on_the_results": {"notes": ["Part of Y 4d lies far down, among the s bands, which pull its lower mark down to −14.0 eV, and can pull its centre too, which comes out at −4.14 eV, so neither is given as a value.", "Part of Ga 4p lies far down, among the s bands, which pull its lower mark down to −15.0 eV, and can pull its centre too, which comes out at −5.18 eV, so neither is given as a value.", "Part of Sn 5p lies far down, among the s bands, which pull its lower mark down to −14.7 eV, and can pull its centre too, which comes out at −4.84 eV, so neither is given as a value."]}, "run_times": {"this_property": ["Our DFT code, r²SCAN+rVV10 single point with density of states (18 atoms, 48 k-points, 320-point k-mesh for the density of states): 2.0 min on 16 vCPUs (Intel Xeon)."]}}